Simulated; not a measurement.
{"film": "amorphous SiO₂ of ordinary density, built by bond switching", "guest": "Li", "method": "Plane-wave PAW DFT in our DFT code, at Γ, in fixed periodic cells with one added atom of the guest. Many starts were proposed by a learned potential, and r²SCAN found every structure here, with a cutoff of 330 eV, coarse grids and a held total spin. Energies are single points at those structures, with a free spin and the program's search for lower electronic states, in r²SCAN, r²SCAN+rVV10 and PBEsol at 570 eV, and in HSE06 and DD-PBE0 at 510 eV. (The cutoffs are smooth, and the program's warnings quote their upper ends, 10% higher.) Another method may prefer another site, spin or path than r²SCAN's. DD-PBE0 is PBE0 with 1/ε∞ of exact exchange, here 0.47. A full shell with a wide gap was tested for a magnetic state only in r²SCAN. There is no spin–orbit coupling, and no thermal or zero-point term. A cell's highest filled and lowest empty Kohn–Sham levels are given where they lie at the guest, shifted for its images, which can put them outside the gap.", "cells": "The film is modelled by 5 periodic cells, with no surface, which were chosen from 12 for a low energy and a wide gap. Each was built from chosen groups, with no dangling bond, by Wooten, Winer and Weaire's bond switching on our own rough springs, at a chosen 2.2 g/cm³, so its chemistry is assumed, and a deposited film has more defects. The learned potential PET-MAD-S 1.6 then relaxed each, with or without a brief anneal, and kept whichever of 50 or more local disturbances lowered it, and r²SCAN+rVV10 relaxed it to zero stress. This record uses 2 of them.", "check_against_measurements": "We found no measured energy of solution or charge level to check these against. Ten ions' bonds in silica, two silicate glasses and As₂Se₃ were a mean of 3.7% from those in X-ray absorption, and mostly too long, which missed our mark of 3%. The measured ions have compensating charges nearby, which these lack, and six are in a glass of another composition.", "known_errors": "Cells scatter by a median 0.14 eV, and in 10 trials another seed's first search moved the stablest energy by a mean of 0.15 eV (each about 6% of a typical one), and at worst by 0.65 eV. In cells four times as large, 9 energies at charge +1 moved by a mean of 0.02 eV (about 1%), 16 at +2 by 0.10 eV (2%), and 10 at higher charges by 0.25 eV (5%), and at worst by 0.53 eV. About a tenth of charged sites have a potential that is centred away from the guest, and can be further off. VASP's r²SCAN, at the same structures, differed from 21 energies of solution by a mean of 0.04 eV (1.5%). A search twice as hard found a site over 0.1 eV lower for 16 of 81 charges, and ended that much higher for 3. Real films have rarer and deeper sites, and other defects, than a few small cells do, and their density may differ.", "film_alone": {"atoms_in_a_cell": {"Si": 36, "O": 72}, "density_g_per_cm3": 2.27, "r²SCAN_permittivity_at_Γ_as_a_median_of_three_cells": {"static": 3.81, "optical": 2.13}, "gap_at_Γ_eV": {"r²SCAN": 6.45, "r²SCAN+rVV10": 6.32, "PBEsol": 5.72, "HSE06": 7.55, "DD-PBE0": 10.63}}, "definitions": "An energy of solution is that of moving one atom from its own crystal (bcc Li, relaxed in each semilocal method on a dense mesh), or from the vacuum, to the lowest site found in a cell. Any electrons go to or from the middle of that method's gap. A real contact sets another Fermi level, and each eV higher adds the charge × 1 eV, so a negative energy needn't mean that the metal dissolves. A charge is the whole cell's, and needn't be the guest's oxidation state. Its images are corrected by Kumagai and Oba's scheme. Charges from 0 to +1 were tried. A learned potential relaxed over 100 starts in a cell, in its voids and its bonds, and at each charge r²SCAN relaxed the lowest few and some others. In cell 2 r²SCAN also started from low sites found there for Ca. The guest replaces no atom, so a slow reaction with the film could end lower. A charge has values only if r²SCAN leaves no loose electron, hole or spin in the film in at least half of the cells, though the film's own bonds may take up or give a pair of electrons. A level under 0 or over the gap lies in a band. Two of the film's atoms count as bonded up to 0.33 Å over their covalent radii's sum, unless both are Si, Ge, B or P and they share two or more N, O or C neighbours. A bond is listed as broken or made only if their distance also changes by over 0.5 Å, and a metal's contacts with metals, Si or Ge aren't listed.", "stablest_charge_at_mid-gap": {"r²SCAN": "+1", "r²SCAN+rVV10": "+1", "PBEsol": "+1", "HSE06": "+1", "DD-PBE0": "+1"}, "its_mean_energy_of_solution_eV": {"from_its_crystal": {"r²SCAN": -1.74, "r²SCAN+rVV10": -1.83, "PBEsol": -1.67}, "from_the_free_atom": {"r²SCAN": -3.31, "r²SCAN+rVV10": -3.45, "PBEsol": -3.35, "HSE06": -3.52, "DD-PBE0": -3.9}}, "references'_moments_μB": {"the_free_atom": 1.0}, "methods_agree_on": {"the_sign_from_its_crystal": true, "the_sign_from_the_free_atom": true}, "by_charge": {"+1": {"mean_from_its_crystal_eV": {"r²SCAN": -1.74, "r²SCAN+rVV10": -1.83, "PBEsol": -1.67}, "mean_from_the_free_atom_eV": {"r²SCAN": -3.31, "r²SCAN+rVV10": -3.45, "PBEsol": -3.35, "HSE06": -3.52, "DD-PBE0": -3.9}, "r²SCAN_lowest_sites": {"cell 1": {"from_its_crystal_eV": -1.85, "charge_correction_in_that_eV": 0.43, "film's_bonds_changed": "none", "neighbours_Å": "O 1.98, O 2.00, O 2.02, O 2.22", "guest's_Bader_charge_e": 0.92, "cell's_moment_μB": 0, "atoms_within_3.6_Å_of_the_guest_xyz": "O 0.56 0.06 -1.90; O -1.85 -0.34 0.69; O 0.24 1.86 0.75; O -0.30 -2.01 -0.89; Si 0.23 -1.49 -2.32; Si -2.79 0.79 -0.05; O -2.50 0.77 -1.63; Si 0.04 -3.13 0.22; O -0.94 -2.67 1.41; Si -2.32 -1.85 1.14; Si 1.62 2.24 1.58; Si -0.99 2.99 0.85; Si 0.75 1.34 -2.91; O -2.36 2.25 0.48; O 1.60 -2.88 0.56; O 2.93 1.84 0.74"}, "cell 2": {"from_its_crystal_eV": -1.62, "charge_correction_in_that_eV": 0.45, "film's_bonds_changed": "none", "neighbours_Å": "O 1.97, O 2.00, O 2.06", "guest's_Bader_charge_e": 0.93, "cell's_moment_μB": 0, "atoms_within_3.6_Å_of_the_guest_xyz": "O 1.12 0.52 -1.54; O -0.44 1.53 1.21; O -1.86 -0.46 -0.75; O 1.04 -1.89 -1.99; Si 0.82 -0.53 -2.79; Si -1.99 0.19 -2.27; Si -2.92 -0.73 0.50; O 1.49 2.67 -0.14; Si 1.71 2.05 -1.61; Si -1.64 1.27 2.33; Si 0.45 2.90 1.08; O -2.79 0.54 1.49; O -0.76 -0.43 -3.15; O -1.71 1.77 -2.17; O -2.40 -2.08 1.24; O 2.37 -2.54 0.20; O -1.00 0.26 3.40"}}}}, "charges_with_no_value": {"0": "In r²SCAN an electron lies in the film, away from the guest, in most or all of the cells."}, "run_times": ["the guest's starting places, by geometry alone, 2 runs: 25 to 36 s each on 4 vCPUs (Intel Xeon).", "relaxations with a learned potential, and not DFT, 8 runs (109 atoms): 7 to 28 s each on one shared H100.", "relaxations at each charge, in r²SCAN at the searches' cutoff, in our DFT code, 2 runs (109 atoms): 933 to 1,028 s each on 8 vCPUs (Intel Xeon).", "single points in r²SCAN, then r²SCAN+rVV10, then PBEsol, with the search for lower states, in our DFT code, 4 runs (108 to 109 atoms): 51 to 213 s each on 8 vCPUs (AMD EPYC, Intel Xeon).", "single points in HSE06, then DD-PBE0, with the search for lower states, in our DFT code, 2 runs (108 atoms): 14 to 21 s each on one H200.", "relaxations of the film with the guest taken out, in r²SCAN at the searches' cutoff, in our DFT code, 2 runs (108 atoms): 98 to 119 s each on 4 vCPUs (Intel Xeon).", "single points in HSE06, then DD-PBE0, with the search for lower states, in our DFT code, 2 runs (109 atoms): 168 to 241 s each on 16 vCPUs (Intel Xeon).", "relaxations at each charge, in r²SCAN at the searches' cutoff, in our DFT code (109 atoms): 151 s on 4 vCPUs (AMD EPYC 9755).", "the free atom in r²SCAN, in our DFT code (1 atoms): 29 s on 8 vCPUs (AMD EPYC).", "the free atom in r²SCAN+rVV10, in our DFT code (1 atoms): 35 s on 8 vCPUs (AMD EPYC).", "the free atom in PBEsol, in our DFT code (1 atoms): 17 s on 8 vCPUs (AMD EPYC).", "the free atom in HSE06, in our DFT code (1 atoms): 22 s on 8 vCPUs (AMD EPYC).", "the free atom in DD-PBE0, in our DFT code (1 atoms): 25 s on 8 vCPUs (AMD EPYC).", "the guest's own crystal, relaxed in r²SCAN, in our DFT code (1 atoms): 8 s on 8 vCPUs (AMD EPYC).", "the guest's own crystal, relaxed in r²SCAN+rVV10, in our DFT code (1 atoms): 10 s on 8 vCPUs (AMD EPYC).", "the guest's own crystal, relaxed in PBEsol, in our DFT code (1 atoms): 7 s on 8 vCPUs (AMD EPYC)."]}